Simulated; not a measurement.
{"formula": "LaPdCuAu", "space_group": "R3m", "property": "optical response and colour of a metal", "method": {"name": "r²SCAN", "program": "dft", "known_error": "In our tests on 21 metals, its reflectance near 633 nm missed the measured one by 4 percentage points in the median, but by 19 to 28 in copper, TiN and AuAl₂, and in an earlier test by 38 in VN."}, "notes": ["The spectrum is that of independent particles, without local fields or spin–orbit coupling. The free electrons' damping isn't calculated, but taken as 0.1 eV. The transitions between bands are smeared by 0.1 eV, and their lifetimes, which would smooth peaks and dips, are left out.", "A reflectance is a flat surface's at normal incidence, and the colour is that of its mirror reflection in daylight. They and ε are means over polarisations. The film is free-standing and has that mean ε, and the sunlight is AM1.5G. The sphere is far smaller than the wavelength, and a value for a range is a mean over photon energy.", "r²SCAN puts the filled d bands of Cu and Au too high, so any transitions from them begin too low, in a true metal by some tenths of an eV. r²SCAN misplaces the f levels of La, so the transitions from or to them are unreliable.", "The lowest plasmon is taken as the first energy at which ε₁ rises through zero with an ε₂ under 2, or under 5 if that zero is sharp. The strongest peak of energy loss can lie far higher. Over 8 eV ε₁ often grazes zero, so the plasmon can be many eV wide, and another zero could have counted. Its energy hasn't been tested against measurement."], "structure": {"cell": {"a": 4.394, "c": 14.956}, "sites": [["La", "3a", 0, 0, 0], ["Pd", "3a", 0, 0, 0.2122], ["Cu", "3a", 0, 0, 0.5108], ["Au", "3a", 0, 0, 0.7903]], "relaxed_in": "r²SCAN", "starting_structure": "a calculated one from the Alexandria database"}, "values": {"unscreened_plasma_energy_of_free_electrons_eV": 4.19, "least_unscreened_plasma_energy_over_polarisations_eV": 2.86, "polarisation_of_plasmon_and_onset": "across c", "lowest_plasmon_eV": 9.57, "interband_onset_eV": null, "reflectance_percent": {"450 nm": 48, "550 nm": 53, "633 nm": 57, "650 nm": 57}, "permittivity_at_633_nm": {"ε1": -5.3, "ε2": 17}, "interband_ε2": {"0.5 eV": 70, "0.75 eV": 51, "1 eV": 36, "1.25 eV": 24, "1.5 eV": 20, "2 eV": 16, "3 eV": 10, "5 eV": 5.6}, "plasmonic_quality_−ε1/ε2_at_633_nm": 0.32, "colour_CIELAB": {"L*": 78, "a*": 3, "b*": 6, "C*": 6}, "sunlight_absorbed_by_an_opaque_piece_percent": 41, "daylight_through_a_10_nm_film_percent": 33, "width_of_hyperbolic_range_eV": 0.0, "absorption_of_a_small_sphere_in_water_um2_per_um3": {"400 to 700 nm": 19, "700 to 1350 nm": 5.6}, "mean_interband_ε2_from_800_to_2500_nm": 38}, "ground_state": {"method": "r²SCAN", "program": "dft", "energy_above_hull_meV_per_atom": 71, "magnetic_order": "none"}, "notes_on_the_results": {"notes": ["The free electrons' plasma energy is 4.19 eV (4.7 across c and 2.9 along c). The plasmon is given for light polarised across c, where the crystal conducts best. That polarisation's ε₁ first rises through zero at 8.76 eV, but with an ε₂ of 2.0 that is too damped to count as a plasmon. With such a loss a zero counts only if its width is under a fifth of its energy, and this one's width is 3.88 eV. The lowest zero that is sharp, or has little loss, is the plasmon at 9.57 eV.", "Up to 8 eV, the mean ε₂ of the transitions between bands has a local peak of 71 at 0.5 eV. For light polarised across c, the ε₂ of the transitions between bands is already over 1 at 0.3 eV, the lowest energy that is looked at, so no onset is given. A clear window, in which it stays under 1 just above the plasmon, is looked for only where the plasmon lies under 5 eV.", "At 633 nm, by axis, ε is −9.4 + 18i across c and 2.8 + 13i along c. Depending on the polarisation, it reflects 64% across c and 43% along c, a contrast of 21 points.", "The absorption of a small sphere of it in water has no strong, clear peak between 0.5 and 5 eV, but rises to 82 μm² per μm³ by 5 eV. The sphere's plasmon needs ε₁ near −3.5 and a small ε₂.", "From 1.78 eV to 3.79 eV, ε₁ is negative for one polarisation and positive for another, and that is the widest of several such stretches. But to count as hyperbolic it has to be larger in size than ε₂ in both, and no such range is 0.05 eV wide. Within that stretch it comes nearest at 2.53 eV, where ε is −5.5 + 12i across c and 4.3 + 8.9i along c."]}, "run_times": {"this_property": ["r²SCAN single point with independent-particle optics (4 atoms, 700 k-points, 175-point k-mesh for the optics, 76 bands, k·p interpolation between the k-points): 47 s on 4 vCPUs (Intel Xeon)."]}}